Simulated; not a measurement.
{"formula": "Ti3GeC2", "space_group": "P6_3/mmc", "property": "the elastic constants, and the bulk, shear and Young's moduli, in HSE06", "method": {"name": "small strains in HSE06, starting from the crystal as relaxed in HSE06", "program": "dft", "run_in": "HSE06", "as_run": ["The DFT code strained the relaxed crystal in HSE06. Its stresses are corrected for a coarse k-mesh by runs of r²SCAN. r²SCAN has next to no gap there, so that correction is rough."], "in_general": "The crystal is relaxed in HSE06, with D3 dispersion if its ground state is in HSE06+D3 or has layers, chains or molecules, and strained slightly along each independent direction, in its magnetic order. Each cell's atoms are relaxed on a coarse k-mesh, and r²SCAN's change of stress on a fine one corrects for that, except in magnetic, correlated or nearly gapless insulators. The moduli are Hill's means at 0 K. The DFT code relaxes the crystal and each strained cell's atoms, and gives the stresses. Our own scripts combine them and fit the constants.", "caveats": ["Those differ slightly, which adds to the error of any difference between the runs, and can by itself fail a check."]}, "caution": "Some of these results are doubtful; see the notes after them.", "values": {"bulk_modulus_in_HSE06_in_GPa": 195, "shear_modulus_in_HSE06_in_GPa": 146, "Young's_modulus_in_HSE06_in_GPa": 350}, "structure": {"cell": {"a": 3.071, "c": 17.779}, "sites": [["Ti", "2a", 0, 0, 0], ["Ti", "4f", "1/3", "2/3", 0.1321], ["Ge", "2b", 0, 0, 0.25], ["C", "4f", "1/3", "2/3", 0.5716]], "relaxed_in": "HSE06", "starting_structure": "a calculated one from the Materials Project"}, "notes_on_the_results": {"notes": ["The DFT code strained the relaxed crystal in HSE06. Its stresses are corrected for a coarse k-mesh by runs of r²SCAN. r²SCAN has next to no gap there, so that correction is rough.", "Elastic constants in GPa (atoms relaxed under strains of about 2%, x along a and y in the plane of a and b): C₁₁ = 397, C₁₂ = 105, C₁₃ = 96.5, C₃₃ = 367, C₄₄ = 148.", "A polycrystal, by Hill's mean: bulk modulus 195 GPa, shear modulus 146 GPa, Young's modulus 350 GPa, Poisson's ratio 0.20.", "With 162 k-points on the coarse mesh in place of 128, the bulk and shear moduli are 195 and 147 GPa, and single strains' stiffnesses move by up to 2%.", "Held at the hybrid's lattice and not its own, and with its atoms relaxed, r²SCAN gives a bulk modulus of 199 GPa and a shear modulus of 143 GPa."], "on_the_method": {"caveats": ["With 162 k-points on the coarse mesh in place of 128, the bulk and shear moduli are 195 and 147 GPa, and single strains' stiffnesses move by up to 2%."]}}, "run_times": {"this_calculation": ["r²SCAN relaxation in a fixed cell for the elastic constants, 5 runs (12 atoms, 1,444 k-points): from 20 s (5 steps) to 72 s (6 steps) on 16 vCPUs, summing to 4.2 min.", "HSE06 relaxation in a fixed cell for the elastic constants, 4 runs (12 atoms, 128 k-points, 5 steps): 89 s to 12 min each on 16 vCPUs, summing to 18 min.", "r²SCAN single point for the elastic constants, 8 runs (12 atoms): from 7 s (128 k-points) to 12 s (162 k-points) on 4 vCPUs (Intel Xeon), summing to 76 s.", "r²SCAN single point for the elastic constants, 2 runs (12 atoms, 1,444 k-points): 25 to 26 s each on 4 vCPUs (Intel Xeon).", "r²SCAN single point for the elastic constants, 2 runs (12 atoms, 1,444 k-points): 13 to 43 s each on 16 vCPUs.", "HSE06 single point for the elastic constants, 4 runs (12 atoms, 162 k-points): 38 to 82 s each on 16 vCPUs (AMD EPYC), summing to 4.0 min.", "Together these used 7.4 vCPU-hours."]}}